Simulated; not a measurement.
{"formula": "Sr4Cu3Au", "space_group": "Pmm2", "property": "electric field gradients and quadrupole couplings", "method": {"name": "r²SCAN", "program": "dft", "known_error": "These runs use's own PAW data, which differ from the ground state's."}, "notes": ["The gradients are for atoms at rest. Vzz is the tensor's principal value of largest size. A coupling is the size of eQVzz/h, for the isotope's tabulated quadrupole moment Q (Stone, IAEA, INDC(NDS)-0833, 2021). A site's number counts its element's sites in the structure's order.", "Spin–orbit coupling is left out, which can move the gradients at and beside Au. In our tests it moved some heavy elements' by next to nothing, and Bi's in Bi₂Se₃ by over half."], "caution": "Some of these results are doubtful; see the notes after them.", "values": {"sites": {"Sr1": {"Vzz_1e21_V_per_m2": 3.27, "asymmetry": 0.64, "isotope": "87Sr", "quadrupole_coupling_size_MHz": 24.1, "highest_NQR_line_MHz": 3.89}, "Sr2": {"Vzz_1e21_V_per_m2": -2.02, "asymmetry": 0.46, "isotope": "87Sr", "quadrupole_coupling_size_MHz": 14.9, "highest_NQR_line_MHz": 2.44}, "Sr3": {"Vzz_1e21_V_per_m2": -2.48, "asymmetry": 0.38, "isotope": "87Sr", "quadrupole_coupling_size_MHz": 18.3, "highest_NQR_line_MHz": 3.01}, "Sr4": {"Vzz_1e21_V_per_m2": -1.73, "asymmetry": 0.18, "isotope": "87Sr", "quadrupole_coupling_size_MHz": 12.8, "highest_NQR_line_MHz": 2.12}, "Cu1": {"Vzz_1e21_V_per_m2": -3.37, "asymmetry": 0.78, "isotope": "63Cu", "quadrupole_coupling_size_MHz": 17.9, "highest_NQR_line_MHz": 9.84}, "Cu2": {"Vzz_1e21_V_per_m2": 3.53, "asymmetry": 0.85, "isotope": "63Cu", "quadrupole_coupling_size_MHz": 18.8, "highest_NQR_line_MHz": 10.4}, "Cu3": {"Vzz_1e21_V_per_m2": -3.22, "asymmetry": 0.92, "isotope": "63Cu", "quadrupole_coupling_size_MHz": 17.2, "highest_NQR_line_MHz": 9.71}, "Au": {"Vzz_1e21_V_per_m2": 15.6, "asymmetry": 0.59, "Vzz_axis": "along b", "isotope": "197Au", "quadrupole_coupling_size_MHz": 206, "highest_NQR_line_MHz": 109}}}, "structure": {"cell": {"a": 4.456, "b": 4.458, "c": 11.491}, "sites": [["Sr", "1a", 0, 0, 0], ["Sr", "1b", 0, 0.5, 0.4974], ["Sr", "1c", 0.5, 0, 0.7177], ["Sr", "1d", 0.5, 0.5, 0.2186], ["Cu", "1a", 0, 0, 0.3084], ["Cu", "1b", 0, 0.5, 0.7982], ["Cu", "1c", 0.5, 0, 0.4082], ["Au", "1d", 0.5, 0.5, 0.9224]], "relaxed_in": "r²SCAN", "starting_structure": "a calculated one from the Alexandria database"}, "ground_state": {"method": "r²SCAN", "program": "dft", "energy_above_hull_meV_per_atom": 33, "magnetic_order": "none"}, "notes_on_the_results": {"notes": ["By Löwdin's projections in the DFT code, Au's d orbitals hold 9.69 electrons, and dxy + dx²−y² − (dxz + dyz)/2 − dz² is 0.00, with z along the axis of Vzz. These counts move charge from anions to cations, so they compare only between sites with like neighbours, and to about 0.03 electron. A positive imbalance makes Vzz more positive, but uneven p orbitals, which aren't counted, often outweigh it.", "The gradient at Au is less sure than the known error says. Those of linear gold(I) were 11 to 38% too small, and those of square-planar gold(III) up to 1.9 mm/s off, most of all where the measured one is near zero.", "At Sr1, Sr2, Sr3, Sr4, Cu1, Cu2 and Cu3, a coarser mesh of k-points may change the gradient by up to a quarter, or by 0.04 × 10²¹ V/m² where it is small.", "Where the asymmetry is near 1, Vzz's sign and axis say little."]}, "run_times": {"this_property": ["r²SCAN single point with electric field gradients (8 atoms, 1,690 k-points): 4.1 min on 4 vCPUs (Intel Xeon).", "r²SCAN single point with electric field gradients on a coarser k-mesh as a check (8 atoms, 800 k-points): 2.2 min on 4 vCPUs (Intel Xeon).", "r²SCAN single point (8 atoms, 384 k-points): 71 s on 4 vCPUs (AMD EPYC).", "Together these used 30 vCPU-minutes."]}}